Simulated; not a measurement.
{"formula": "SmTiO3", "space_group": "Pnma", "property": "lattice thermal conductivity", "of": {"temperature_K": 300}, "method": {"name": "the phonons' Boltzmann equation with three-phonon, four-phonon and isotope scattering but none by spins, and wave-like tunnelling between branches, on forces from r²SCAN+U", "program": "Our DFT code, phono3py 4.13 and FourPhonon 1.3, with our own scripts for the force constants", "known_error": "In our test of r²SCAN near 300 K on 44 crystals that are bonded in three dimensions, it lay typically 13% above single crystals' measured values and 50% above polycrystals', and one in ten was off by a factor of 2. None of those was a metal or a magnet, or held hydrogen."}, "notes": ["The crystal is taken as perfectly ordered, and any mixing of its elements on one kind of site, as in a solid solution, would usually lower the conductivity, and greatly if their masses differ widely.", "The conductivity is a mean over directions, for the perfect lattice as it is at 0 K, whether or not that survives to this temperature.", "The force constants were fitted to the forces in 70 randomly displaced supercells, with Born charges found by perturbation theory in our DFT code with PBEsol+U, on the crystal as relaxed in that, with a U of 4 eV on Ti.", "The forces are those of the ferromagnetic state that was calculated, at 0 K. Heat that the spins carry is left out, and so is their scattering of phonons. That scattering would lower the lattice's part, above all where the spins are disordered. In our test at 300 K, MnF₂, MnO and MnTe, and NiO and Fe₂O₃ with a U, came out at 0.7 to 1.4 times their measured conductivities, but Cr₂O₃ at 3.4 times.", "The strongest bonds set the cubic forces' share, which says little of a loosely held atom.", "The carriers' medians are weighted by the heat that each mode carries, and that of the free path needn't be the product of the other two. These medians follow whichever modes still carry the heat, so more scattering can raise them.", "Branches are counted from the lowest at each wavevector.", "The phonons' mesh has 315 wavevectors, and a listed mode's share of the heat is that of all its equivalent wavevectors together. The modes nearest Γ also stand for the longer waves that the mesh misses, so their shares, and those of the lowest frequencies, depend on the mesh.", "Tunnelling between branches is in the conductivity, and is left out of the shares of the heat and of the medians.", "The 4f levels of Sm, which scatter phonons and hold heat in a real crystal, are left out.", "The heat capacity and the diffusivity too are the vibrations' alone.", "Wavevectors q are in the reciprocal axes of the conventional cell.", "Our tests of these vibrations against measurement had no crystal with a partly filled 4f shell in the core.", "The remaining notes are on the crystal's structure and ground state.", "Sm is calculated as trivalent, with its 4f electrons held in the core, so their moment and levels are left out. Its PAW file is pslibrary's, regenerated with an added f projector that was set by agreement with VASP.", "Sm's empty 4f level may really lie below the conduction band, and narrow the gap.", "r²SCAN+U can choose the wrong magnetic order, or give one to a crystal that really has none.", "A U can give moments to a compound with one d electron that really has none, as it does the metal SrVO₃, and VO₂, whose ions really pair."], "caution": "The crystal's structure or ground state is in some doubt; see the notes after the results.", "structure": {"cell": {"a": 5.774, "b": 7.699, "c": 5.422}, "sites": [["Sm", "4c", 0.0712, 0.25, 0.4787], ["Ti", "4a", 0, 0, 0], ["O", "4c", 0.4668, 0.25, 0.6108], ["O", "8d", 0.1937, 0.5524, 0.6955]], "relaxed_in": "r²SCAN+U (U = 1.4 eV on Ti)", "starting_structure": "a calculated one from the Materials Project"}, "values": {"conductivity_W_per_m_K": 6.2, "conductivity_by_axis_W_per_m_K": {"a": 6.4, "b": 6.0, "c": 6.2}, "isotopically_pure_conductivity_W_per_m_K": 6.3, "conductivity_in_100_nm_grains_W_per_m_K": 4.1, "conductivity_by_axis_within_one_100_nm_grain_W_per_m_K": {"a": 4.0, "b": 4.5, "c": 3.9}, "frequency_below_which_heat_is_carried_in_100_nm_grains_cm-1": {"50%": 76, "90%": 324}, "percent_of_heat_by_the_lowest_three_branches_in_100_nm_grains": 62, "lattice_thermal_diffusivity_mm2_per_s": 2.3, "isochoric_heat_capacity_MJ_per_m3_K": 2.75, "heat_carriers": {"median_free_path_nm": 47, "median_speed_km_per_s": 2.9, "median_lifetime_ps": 15, "percent_of_heat_capacity_that_carries_half_the_heat": 0.66}, "frequency_below_which_heat_is_carried_cm-1": {"50%": 62, "90%": 259}, "percent_of_heat_by_frequency_cm-1": {"0 to 50": 31, "50 to 100": 47, "100 to 150": 6, "150 to 200": 2, "200 to 250": 4, "250 to 300": 3, "300 to 350": 2, "350 to 400": 2, "over 400": 3}, "percent_of_heat_by_branch": {"1": 22, "2": 25, "3": 27, "4": 2, "5": 1, "6": 1, "7 to 60": 21}, "modes_that_carry_the_most_heat": [{"branch": 3, "at": "q = (0, 0, 1/9)", "equivalent_wavevectors": 2, "frequency_cm-1": 44, "speed_km_per_s": 6.2, "lifetime_ps": 60, "percent_of_heat": 6.3}, {"branch": 3, "at": "q = (1/7, 0, 0)", "equivalent_wavevectors": 2, "frequency_cm-1": 51, "speed_km_per_s": 5.8, "lifetime_ps": 36, "percent_of_heat": 4.5}, {"branch": 3, "at": "q = (1/7, 0, 1/9)", "equivalent_wavevectors": 4, "frequency_cm-1": 67, "speed_km_per_s": 5.7, "lifetime_ps": 16, "percent_of_heat": 3.0}, {"branch": 3, "at": "q = (0, 1/5, 1/9)", "equivalent_wavevectors": 4, "frequency_cm-1": 68, "speed_km_per_s": 5.5, "lifetime_ps": 16, "percent_of_heat": 2.8}, {"branch": 2, "at": "q = (1/7, 0, 0)", "equivalent_wavevectors": 2, "frequency_cm-1": 30, "speed_km_per_s": 3.6, "lifetime_ps": 60, "percent_of_heat": 2.8}, {"branch": 3, "at": "q = (1/7, 1/5, 0)", "equivalent_wavevectors": 4, "frequency_cm-1": 76, "speed_km_per_s": 5.4, "lifetime_ps": 15, "percent_of_heat": 2.7}, {"branch": 1, "at": "q = (1/7, 0, 1/9)", "equivalent_wavevectors": 4, "frequency_cm-1": 31, "speed_km_per_s": 2.8, "lifetime_ps": 56, "percent_of_heat": 2.6}, {"branch": 2, "at": "q = (1/7, 0, 1/9)", "equivalent_wavevectors": 4, "frequency_cm-1": 38, "speed_km_per_s": 3.4, "lifetime_ps": 34, "percent_of_heat": 2.3}], "heat_capacity_weighted_anharmonic_linewidth_percent_of_frequency": 2.0, "cubic_forces_at_classical_thermal_displacements_percent_of_harmonic": 14, "four_phonon_percent_of_heat_carrying_phonons_scattering": 5, "tunnelling_percent_of_conductivity": 8}, "ground_state": {"method": "r²SCAN+U", "program": "our DFT code", "energy_above_hull_meV_per_atom": 0, "magnetic_order_without_4f_moments": "ferromagnetic"}, "notes_on_the_results": {"notes": ["The conductivity would be 5% higher without four-phonon scattering, and unchanged in the relaxation-time approximation.", "Our own correction for the longest sound waves, which phono3py's mesh samples poorly, gives 16% of the conductivity.", "The grains' walls are taken to scatter every phonon. The conductivity in grains includes 0.49 W/(m K) of tunnelling, which was calculated again with the walls' scattering added to the modes' widths. The values by axis within one grain include tunnelling.", "Tunnelling isn't calculated again for the mean values without four-phonon scattering and with one isotope of each element, but is held at 0.49 W/(m K).", "By the fitted force constants, the lowest optical mode at Γ is 95 cm⁻¹, moving the atoms mostly along b, with 91% of its kinetic energy on Sm; and the lowest mode of the waves that double the cell, at q = (0, 1/2, 0), is 70 cm⁻¹, moving the atoms mostly along c, with 72% of its kinetic energy on Sm, 15% on O and 13% on Ti. A mode can be low because its atoms are heavy, so these shares needn't show which atom is held most loosely.", "A separate calculation of its harmonic spectrum, by frozen waves, found no imaginary mode at its own wavevectors.", "The remaining notes are on the crystal's structure and ground state.", "The lowest calculated mixture of competing phases rests on the fitted energy of Ti, with which that metal's compounds are usually off by 0.1 eV for each of its atoms, and seldom by over 0.3. Alloys and other metal-rich compounds of Ti are left out in r²SCAN+U, and one of them might lower the mixture."]}, "run_times": {"this_property": ["Drawing of randomly displaced supercells: 2 s on 4 vCPUs (Intel Xeon).", "Our DFT code, r²SCAN+U single point, 74 runs (spin-polarised): from 27 s (60 atoms, 2×2×2 k-mesh) to 2.3 min (100 atoms, 12 k-points) on 16 vCPUs (AMD EPYC), summing to 85 min.", "Our DFT code, PBEsol+U single point, 5 runs (20 atoms, spin-polarised): from 13 s (36 k-points) to 81 s (160 k-points) on 4 vCPUs (AMD EPYC), summing to 2.4 min.", "Our DFT code, PBEsol+U search for the lowest filling of the orbitals, 2 runs (20 atoms, 18 k-points, spin-polarised, light settings): 11 s to 1.9 min each on 4 vCPUs (AMD EPYC).", "Our DFT code, PBEsol+U relaxation (20 atoms, 36 k-points, spin-polarised, 6 steps): 2.1 min on 4 vCPUs (AMD EPYC).", "Our DFT code, PBEsol+U single point with band energies, 2 runs (20 atoms, 160 k-points, spin-polarised): 18 s (bands at 23 k-points) and 23 s (bands at 73 k-points) on 16 vCPUs (AMD EPYC).", "Our DFT code, PBEsol+U DFPT permittivity and Born charges with their ground state (20 atoms, 72 k-points, 288-point k-mesh for the field's response in a reduced basis, spin-polarised): 3.7 min on 16 vCPUs (AMD EPYC).", "phono3py and FourPhonon, phonon Boltzmann transport with three-phonon scattering and randomly sampled four-phonon processes, after a fit of force constants to given forces (20 atoms, 315 three-phonon q-points): 5.8 min on 16 vCPUs (Intel Xeon).", "Together these used 26 vCPU-hours."]}}